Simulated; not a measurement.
{"formula": "YCd3P3", "space_group": "P6_3/mmc", "property": "orbital make-up of the electronic states", "method": {"name": "r²SCAN, with Löwdin's projections of the states", "program": "our DFT code", "known_error": "In our tests on 61 crystals, our DFT code and VASP agreed within 0.05 eV on a centre and 1 point on a share nine times in ten, but another choice of orbitals often changes a share by 10 to 60% of itself, and typically moves a centre by 0.1 eV, or by 0.3 for an early metal's d and 0.7 for a metal's p."}, "notes": ["Our DFT code projects the states on free atoms' orbitals, made orthogonal by Löwdin's method, and our own script averages over energy, so counts and shares are approximate.", "A shell's centre is the mean energy of the middle 80% of its filled states, over all its element's atoms, and its marks are the means around their 10% and 90% points. Its count includes its share of the bonds, so a formally empty shell has one too.", "In our tests against measurement (in arXiv:1505.05245 and arXiv:2007.11150), r²SCAN put the d states of Zn and Cd 1.6 to 3.2 eV too high.", "Energies are from the valence-band top, and states are counted down to −17 eV. A shell may have gaps between its marks, so its centre is a mean and needn't be a level. Weight in a distant band can pull a mark far out, and the centre too.", "The shares of the highest filled and the lowest empty state are means over any states that are degenerate with them. Those within 0.3 eV can differ, since a flatter band nearby can outweigh that state.", "The rest of the states lies in shells that aren't named, such as most elements' outer s, or in no orbital, as between the atoms. Most metals' empty p shells aren't projected on, so their neighbours' counts and shares take in part of that weight.", "The d shell of Y is wide enough to take in part of the neighbours' states, so its weight in the filled states can be too high."], "values": {"filled_shells": {"Y 4d": {"electrons_per_atom": 1.9, "centre_eV": null, "lower_mark_eV": null, "upper_mark_eV": -1.8}, "Cd 4d": {"electrons_per_atom": 10.0, "centre_eV": -9.08, "lower_mark_eV": -9.6, "upper_mark_eV": -8.4}, "P 3p": {"electrons_per_atom": 4.5, "centre_eV": -2.81, "lower_mark_eV": -5.6, "upper_mark_eV": -1.2}}, "shares_within_0.3_eV_of_the_valence_band_top_percent": {"P 3p": 85, "Cd 4d": 7, "Y 4d": 1, "the rest": 6}, "shares_within_0.3_eV_of_the_conduction_band_bottom_percent": {"Y 4d": 62, "P 3p": 14, "Cd 4d": 1, "the rest": 23}, "shares_of_the_highest_filled_state_percent": {"P 3p": 87, "Cd 4d": 8, "the rest": 5}, "shares_of_the_lowest_empty_state_percent": {"Y 4d": 67, "P 3p": 14, "Cd 4d": 1, "the rest": 18}}, "structure": {"cell": {"a": 4.234, "c": 20.951}, "sites": [["Y", "2a", 0, 0, 0], ["Cd", "2c", "1/3", "2/3", 0.25], ["Cd", "4f", "1/3", "2/3", 0.6261], ["P", "2d", "1/3", "2/3", 0.75], ["P", "4f", "1/3", "2/3", 0.0746]], "relaxed_in": "r²SCAN", "starting_structure": "a guess, made by putting other elements into another crystal's structure, and relaxing or resizing it with learned potentials"}, "ground_state": {"method": "r²SCAN", "program": "our DFT code", "energy_above_hull_meV_per_atom": 23, "magnetic_order": "none"}, "notes_on_the_results": {"notes": ["Part of Y 4d lies far down, among the s bands, which pull its lower mark down to −10.1 eV, and can pull its centre too, which comes out at −3.77 eV, so neither is given as a value.", "The remaining notes are on the crystal's structure and ground state.", "At its size, the gap in r²SCAN is typically 20 to 40% too narrow, by our tests, and can be under half the real one."]}, "run_times": {"this_property": ["Our DFT code, r²SCAN single point with density of states (14 atoms, 192 k-points, 675-point k-mesh for the density of states): 9 s on 16 vCPUs (AMD EPYC)."]}}